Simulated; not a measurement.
{"formula": "Hf3Ni2CuZn3", "space_group": "P-62m", "property": "relaxed structure and formation energy", "method": {"name": "r²SCAN", "program": "dft", "known_error": "On alloys and other crystals with few anions or none in our tests, it missed measured formation enthalpies by 0.05 eV per atom and volumes by 1.5% on average. Its competing phases and elements may have used any of our builds. Put on one zero, their energies agreed within 0.13 meV per atom in nine of ten, but about one magnetic run in fifty ended in another state."}, "notes": ["A learned potential took the relaxation's first steps, and DFT finished it. No distortion of lower symmetry was looked for, except any that an order of spins or orbitals brings, so the crystal may be unstable against one.", "The values with spin–orbit coupling rest on a further run, with no atom moved. All the others leave it out.", "The hull is built from a list of measured and predicted phases of these elements, in the same method. Most of those were relaxed by a learned potential and then loosely by DFT, which in a few left the potential's cell as it was.", "In our tests the cohesive energies of 22 transition metals missed by 0.4 eV per atom on average, and a compound carries its elements' errors in proportion.", "The states at the Fermi level are averaged over about 0.1 eV.", "The formation energy is relative to hcp Hf, ferromagnetic fcc Ni, fcc Cu and hcp Zn.", "Our list of phases has no other structure of this formula, so none was compared."], "values": {"formation_energy_eV_per_atom": -0.409, "energy_above_hull_meV_per_atom": 0, "cohesive_energy_eV_per_atom": 4.49, "band_gap_eV": 0.0, "states_at_fermi_level_per_eV_per_atom": 0.63, "unenhanced_sommerfeld_coefficient_mJ_per_K2_per_mol_of_atoms": 1.5, "density_g_per_cm3": 11.08, "volume_Å3_per_atom": 15.2, "magnetic_order": "none", "formation_energy_with_spin_orbit_eV_per_atom": -0.411, "band_gap_with_spin_orbit_eV": 0.0, "states_at_fermi_level_with_spin_orbit_per_eV_per_atom": 0.62, "dimensions_of_bonding": 3, "is_polar": false, "nearest_neighbours_Å": {"Cu–Zn": 2.45, "Ni–Zn": 2.58, "Hf–Ni": 2.66}, "neighbours": {"Hf": "4 Ni at 2.66 Å, 6 Zn (2 at 2.81 and 4 at 2.99 Å), 1 Cu at 2.83 Å and 2 Hf at 3.35 Å", "Ni": "3 Zn at 2.58 Å and 6 Hf at 2.66 Å", "Cu": "6 Zn at 2.45 Å and 3 Hf at 2.83 Å", "Zn": "2 Cu at 2.45 Å, 2 Ni at 2.58 Å and 6 Hf (2 at 2.81 and 4 at 2.99 Å)"}, "shortest_distances_of_other_pairs_Å": {"Zn–Zn": 3.09, "Ni–Ni": 3.35, "Cu–Cu": 3.35}, "lowest_mixture_of_other_formulas": [{"formula": "HfNiZn", "space_group": "P-62m", "share_of_atoms": 0.667, "formation_energy_eV_per_atom": -0.44, "structure_is_from": "Alexandria"}, {"formula": "HfCuZn", "space_group": "P-62m", "share_of_atoms": 0.333, "formation_energy_eV_per_atom": -0.256, "structure_is_from": "Alexandria"}], "energy_above_that_mixture_meV_per_atom": -30}, "structure": {"cell": {"a": 6.865, "c": 3.352}, "sites": [["Hf", "3f", 0.4126, 0, 0], ["Ni", "2d", "1/3", "2/3", 0.5], ["Cu", "1a", 0, 0, 0], ["Zn", "3g", 0.7404, 0, 0.5]], "relaxed_in": "r²SCAN", "before_relaxation": {"source": "a calculated one from the Open Quantum Materials Database", "space_group": "P-62m", "cell": {"a": 6.867, "c": 3.405}, "sites": [["Hf", "3f", 0.4124, 0, 0], ["Ni", "2d", "1/3", "2/3", 0.5], ["Cu", "1a", 0, 0, 0], ["Zn", "3g", 0.7394, 0, 0.5]]}}, "notes_on_the_results": {"notes": ["The relaxed crystal is itself among the listed phases, one from OQMD.", "No lower state came from starting with parallel or opposed spins."]}, "run_times": {"relaxation_and_ground_state": ["The learned potential PET-OMat, first guess at the structure, which DFT may not use (9 atoms): 8 s on 4 vCPUs (AMD EPYC).", "r²SCAN single point, 11 runs: from 11 s (9 atoms, 275 k-points, light settings) to 46 s (18 atoms, 150 k-points, spin-polarised, light settings) on 4 vCPUs (AMD EPYC), summing to 3.9 min.", "r²SCAN single point (18 atoms, 198 k-points, spin-polarised, light settings): 55 s on 16 vCPUs (AMD EPYC).", "r²SCAN relaxation (9 atoms, 396 k-points, 5 steps): 29 s on 4 vCPUs (AMD EPYC).", "r²SCAN single point with band energies (9 atoms, 432 k-points, bands at 162 k-points): 17 s on 16 vCPUs (AMD EPYC).", "r²SCAN single point with density of states (9 atoms, 225 k-points, 1,800-point k-mesh for the density of states): 20 s on 4 vCPUs (AMD EPYC).", "r²SCAN+SOC single point with density of states (9 atoms, 225 k-points, 1,800-point k-mesh for the density of states): 34 s on 16 vCPUs (AMD EPYC).", "Together these used 48 vCPU-minutes."]}}